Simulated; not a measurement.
{"formula": "MgPdIn", "space_group": "I4mm", "property": "plasma frequency and Fermi velocity", "method": {"name": "r²SCAN", "program": "The DFT code and BoltzTraP2 26.3.1", "known_error": "In our tests on 28 metals, its plasma frequencies missed the measured ones by 13% in the median and were mostly too high, most of all in the magnets Fe and FeSn, at 1.7 and 2.6 times the measured."}, "notes": ["BoltzTraP2 interpolated the bands from 338 irreducible k-points. The sums over the Fermi surface are at 300 K, without spin–orbit coupling. The plasma frequency is Drude's, unscreened. All electrons are taken to have one mean free path λ, which isn't calculated. Correlations that make electrons heavier are left out."], "values": {"plasma_frequency_eV": 6.3, "rms_fermi_velocity_1e5_m_per_s": 10.0, "resistivity_times_mean_free_path_1e-16_ohm_m2": 12.7, "lowest_plasma_frequency_eV": 5.16, "highest_plasma_frequency_eV": 6.8, "resistivity_times_mean_free_path_along_best_axis_1e-16_ohm_m2": 11.1, "resistivity_times_mean_free_path_along_worst_axis_1e-16_ohm_m2": 17.8}, "structure": {"cell": {"a": 3.408, "c": 9.309}, "sites": [["Mg", "2a", 0, 0, 0], ["Pd", "2a", 0, 0, 0.3537], ["In", "2a", 0, 0, 0.6891]], "relaxed_in": "r²SCAN", "starting_structure": "a calculated one from the Alexandria database"}, "ground_state": {"method": "r²SCAN", "program": "dft", "energy_above_hull_meV_per_atom": 16, "magnetic_order": "none"}, "notes_on_the_results": {"notes": ["The plasma frequency is 6.80 eV in the ab plane and 5.16 along c, with a root mean square of 6.30. On their own k-mesh, these sums have 0.27 states per eV and atom at the Fermi level.", "The resistivity times λ is 11.1 × 10⁻¹⁶ Ω m² in the ab plane and 17.8 along c, with a harmonic mean of 12.7."]}, "run_times": {"this_property": ["r²SCAN single point with band energies, 3 runs (3 atoms, 864 k-points): from 9 s (bands at 153 k-points) to 18 s (bands at 320 k-points) on 4 vCPUs (AMD EPYC), summing to 38 s.", "BoltzTraP2, band interpolation and Boltzmann transport, 2 runs (3 atoms, 2 bands): 7 s (153 irreducible k-points) and 8 s (338 irreducible k-points) on 4 vCPUs (AMD EPYC).", "Together these used 3.5 vCPU-minutes."]}}